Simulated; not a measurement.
{"formula": "CuPdPtSe4", "space_group": "Imma", "property": "electric field gradients and quadrupole couplings", "method": {"name": "r²SCAN", "program": "dft", "known_error": "In our tests on 74 crystals, 83 quadrupole couplings of various elements lay typically 10% from the measured ones, and within 25% four times in five, though small ones can be far off."}, "notes": ["The gradients are for atoms at rest. Vzz is the tensor's principal value of largest size. A coupling is the size of eQVzz/h, for the isotope's tabulated quadrupole moment Q (Stone, IAEA, INDC(NDS)-0833, 2021). A site's number counts its element's sites in the structure's order.", "Spin–orbit coupling is left out, which can move the gradients at and beside Pt. In our tests it moved some heavy elements' by next to nothing, and Bi's in Bi₂Se₃ by over half."], "caution": "Some of these results are doubtful; see the notes after them.", "structure": {"cell": {"a": 7.318, "b": 7.449, "c": 10.533}, "sites": [["Cu", "4e", 0, 0.25, 0.6346], ["Pd", "4c", 0.25, 0.25, 0.25], ["Pt", "4a", 0, 0, 0], ["Se", "8h", 0, 0.0153, 0.2388], ["Se", "8i", 0.2335, 0.25, 0.0064]], "relaxed_in": "r²SCAN", "starting_structure": "a calculated one from the Alexandria database"}, "values": {"sites": {"Cu": {"Vzz_1e21_V_per_m2": -0.19, "asymmetry": 0.83, "Vzz_axis": "along b", "isotope": "63Cu", "quadrupole_coupling_size_MHz": 0.988, "highest_NQR_line_MHz": 0.548}, "Pd": {"Vzz_1e21_V_per_m2": null}, "Pt": {"Vzz_1e21_V_per_m2": null}, "Se1": {"Vzz_1e21_V_per_m2": 6.9, "asymmetry": 0.27}, "Se2": {"Vzz_1e21_V_per_m2": -7.55, "asymmetry": 0.6}}}, "ground_state": {"method": "r²SCAN", "program": "dft", "energy_above_hull_meV_per_atom": 26, "magnetic_order": "none"}, "notes_on_the_results": {"notes": ["In 10²¹ V/m², Vzz comes out as −2.69 (asymmetry 0.21) at Pd and −8.36 (asymmetry 0.43) at Pt. That isn't given as a value, since it's what is left of large parts that cancel, on which our codes have disagreed.", "At Cu, a coarser mesh of k-points changes the gradient by 20%.", "By Löwdin's projections, Cu's d orbitals hold 9.73 electrons, and dxy + dx²−y² − (dxz + dyz)/2 − dz² is +0.01, with z along the axis of Vzz. These counts move charge from anions to cations, so they compare only between sites with like neighbours, and to about 0.03 electron. A positive imbalance makes Vzz more positive, but uneven p orbitals, which aren't counted, often outweigh it.", "At Se1 and Se2, a coarser mesh of k-points may change the gradient by up to a quarter, or by 0.04 × 10²¹ V/m² where it is small.", "Where the asymmetry is near 1, Vzz's sign and axis say little."]}, "run_times": {"this_property": ["r²SCAN single point with electric field gradients, 2 runs (14 atoms): 11 s (300 k-points) and 35 s (9×9×9 k-mesh) on 16 vCPUs.", "r²SCAN single point (14 atoms, 300 k-points): 23 s on 16 vCPUs (Intel Xeon).", "Together these used 18 vCPU-minutes."]}}